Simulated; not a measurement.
{"formula": "CeGdZn2As2O2", "space_group": "P4mm", "property": "magnetic ground state among collinear orders", "method": {"name": "r²SCAN", "program": "dft", "known_error": "On compounds of Ce, Yb and the actinides in our tests, it told rightly whether a magnet has a net moment or is an antiferromagnet in 29 of 41, and gave moments to 30 of 43 that have no magnetic order. Its competing phases and elements may have used any of our builds. Put on one zero, their energies agreed within 0.13 meV per atom in nine of ten, but about one magnetic run in fifty ended in another state."}, "notes": ["The moments are spins alone, and a site's is that within a sphere whose radius is about 0.4 of its atom's shortest bond.", "r²SCAN leaves the 4f electron of trivalent Ce at the Fermi level, which can make an insulator a metal. A partly filled 4f shell has several states in r²SCAN, and a calculation can end in one that is up to 0.1 eV per atom above the lowest.", "Beside the open 4f shell of trivalent Ce, Eu or Yb, the gap in r²SCAN usually opens at the 4f levels, and was 4 to 8 times too narrow in our tests on five oxides.", "The moment on Ce is the spin alone, without the orbital moment, which opposes the spin and is usually larger."], "caution": "Some of these results are doubtful; see the notes after them.", "values": {"magnetic_order": "ferrimagnetic", "kind_of_order_is_decided_in_this_method": false, "net_moment_μB_per_formula_unit": 6.0, "magnetisation_T": 0.48, "site_moments_μB": {"Ce": -0.91, "Gd": 6.85}, "list_of_orders_from_another_structure_or_filling": [{"order": "spins opposed in half of the Ce–Gd pairs at 3.67 Å, half of the Ce–Ce pairs at 4.00 Å and half of the Ce–Gd pairs at 7.22 Å", "energy_meV_per_magnetic_atom": -39}, {"order": "spins opposed in none of the Ce–Gd pairs at 3.67 Å, none of the Ce–Ce pairs at 4.00 Å and all of the Ce–Gd pairs at 7.22 Å", "energy_meV_per_magnetic_atom": -0.3}, {"order": "parallel spins", "energy_meV_per_magnetic_atom": 0}, {"order": "the ground state's order (spins opposed in all of the Ce–Gd pairs at 3.67 Å, none of the Ce–Ce pairs at 4.00 Å and all of the Ce–Gd pairs at 7.22 Å)", "energy_meV_per_magnetic_atom": 0.1}]}, "structure": {"cell": {"a": 4.01, "c": 8.981}, "sites": [["Ce", "1a", 0, 0, 0], ["Gd", "1b", 0.5, 0.5, 0.2591], ["Zn", "2c", 0.5, 0, 0.6301], ["As", "1a", 0, 0, 0.4552], ["As", "1b", 0.5, 0.5, 0.805], ["O", "2c", 0.5, 0, 0.1365]], "relaxed_in": "r²SCAN", "starting_structure": "a calculated one from the Open Quantum Materials Database"}, "ground_state": {"method": "r²SCAN", "program": "dft", "energy_above_hull_meV_per_atom": 3}, "notes_on_the_results": {"notes": ["By their coarse meshes of k-points, the list's energies can be several meV off.", "The magnetic order is undecided, since the lowest states are too close to rank with confidence. One of them has a net moment of 8.0 μB per formula unit, and the values are for another. Spins are opposed in all of the Ce–Gd pairs at 3.67 Å and in none of the Ce–Ce pairs at 4.01 Å.", "This is the lowest state found from six collinear starts. The list's distances and energies, per Ce or Gd atom, are from rougher runs with fewer k-points, on the structure to which parallel spins first relaxed. With the two compared states relaxed and with the full k-points, this state lies 0.8 meV per Ce or Gd atom below parallel spins. The order that is lowest in the list ends 1.6 meV per Ce or Gd atom above this one. The list leaves out further states, from +0.7 up.", "Parallel spins gain 42 meV per Ce or Gd atom by a distortion that changes the crystal's symmetry, to which an opposed order led, and the comparison allows for that. Much of that gain may come from another filling of the f orbitals, and not from the atoms' moves.", "A distortion to a lower symmetry shifts atoms by up to 0.03 Å, which is averaged out in the structure that is given. Before that averaging, Ce has 4 O (1 at 2.32, 2 at 2.35 and 1 at 2.37 Å).", "The list is from before parallel spins gained 42 meV per Ce or Gd atom, so its differences hold much of that gain, and aren't couplings of the spins."]}}